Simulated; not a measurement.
{"formula": "Tl4MoF7", "space_group": "C2/m", "property": "refractive index and optical absorption", "method": {"name": "r²SCAN+U by independent particles, moved to HSE06's gap, without excitons, local fields, phonons or spin–orbit coupling", "program": "dft", "known_error": "We have no test on magnets, and in our tests on 54 other crystals with direct gaps over 1.2 eV, it missed the refractive index measured below the gap by 3% on average."}, "notes": ["In a magnet one shift for all transitions is crude, and those within an ion's own shell, which colour many such crystals, are missing. With Tl, spin–orbit coupling could lower the edge by anything from almost nothing to about 1.2 eV, and no value from this spectrum is corrected for that. If p, d or f levels of Tl form a band edge, spin–orbit coupling mixes them, which can brighten a weak or forbidden transition, though not one that parity forbids, and can shrink the spread between polarisations.", "Spin–orbit coupling, which is left out, may change the gap and this spectrum.", "The onsets share the error of HSE06's gap. In our one test on a magnet of a 4d or 5d metal HSE06's gap was about 2 eV wider than the measured one, and in 44 magnetic insulators of 3d metals it missed by 0.7 eV on average.", "The remaining notes are on the crystal's structure and ground state.", "The gap in r²SCAN+U may be too narrow, but a U on Mo or W can also open a gap in a crystal that is really a metal.", "r²SCAN+U can choose the wrong magnetic order, or give one to a crystal that really has none."], "values": {"refractive_index_at_long_wavelengths": 1.91, "electronic_permittivity": 3.66, "refractive_index_at_589_nm": 1.99, "refractive_index_at_589_nm_by_polarisation": {"along c": 1.94, "along b": 1.99, "perpendicular to the bc plane": 2.05}, "birefringence_at_long_wavelengths": 0.086, "birefringence_at_589_nm": 0.115, "abbe_number": 15, "onset_of_direct_absorption_at_1_per_μm_eV": 3.33, "onset_above_band_gap_eV": 0.42, "onset_of_direct_absorption_at_10_per_μm_eV": 4.16, "direct_absorption_at_589_nm_per_μm": 0, "efficiency_of_an_ideal_solar_cell_0.5_μm_thick_by_direct_absorption_percent": 2.8}, "structure": {"cell": {"a": 12.715, "b": 4.171, "c": 10.876, "beta": 120.93}, "sites": [["Tl", "4i", 0.1865, 0, 0.7959], ["Tl", "4i", 0.4041, 0, 0.5962], ["Mo", "2a", 0, 0, 0], ["F", "2b", 0, 0.5, 0], ["F", "4i", 0.0543, 0, 0.2128], ["F", "4i", 0.1817, 0, 0.0546], ["F", "4i", 0.2065, 0, 0.5695]], "relaxed_in": "r²SCAN+U (U = 2.7 eV on Mo)", "starting_structure": "a calculated one from the Alexandria database"}, "ground_state": {"method": "r²SCAN+U", "program": "dft", "energy_above_hull_meV_per_atom": 32, "magnetic_order": "antiferromagnetic"}, "notes_on_the_results": {"notes": ["Every transition is moved down by 0.02 eV, which makes the least direct gap 2.91 eV, as in HSE06. That is also its band gap, to within 0.02 eV.", "The transition across r²SCAN+U's least direct gap is forbidden or nearly so: its Kane energy 2|p|²/m is under 0.01 eV. The first transition at that point whose mean Kane energy is 1 eV or more lies 1.34 eV higher.", "Direct absorption that is under 1 per μm, but can still matter in a thick piece, begins at the least direct gap of 2.91 eV.", "Some polarisation reaches 1 per μm at 3.14 eV, and at 3.40 eV all of them do, a spread of 0.26 eV. The first polarisation lies at 39° from a and the last at 21° from c, 63° apart. In between, the strongest absorption falls back to 1.3 per μm, at 3.29 eV.", "Up to 10 eV, the mean ε₂, smoothed by 0.1 eV, has peaks of 5.9 at 4.9 eV and 3.0 at 7.5 eV.", "Sunlight (AM1.5G) offers 2.4 mA/cm² above the band gap of 2.90 eV, of which a film 500 nm thick on a mirror, with no reflection at its front, absorbs 1.2. With only the radiative loss of a perfect absorber with that gap, a film's efficiency would be 2.8%."]}, "run_times": {"this_property": ["HSE06 single point with band energies (24 atoms, 18 k-points, bands at 8 k-points, spin-polarised): 69 s on 16 vCPUs (Intel Xeon).", "PBEsol+U single point (24 atoms, 6 k-points, spin-polarised): 7 s on 4 vCPUs (AMD EPYC).", "HSE06 single point (24 atoms, 18 k-points, spin-polarised): 52 s on 16 vCPUs (Intel Xeon).", "r²SCAN+U single point with independent-particle optics (24 atoms, 80 k-points, 220 bands, k·p interpolation between the k-points, spin-polarised): 3.1 min on 16 vCPUs (Intel Xeon).", "r²SCAN+U single point with independent-particle optics (24 atoms, 80 k-points, 1 k-point for the optics, 54 empty bands, spin-polarised): 93 s on 16 vCPUs (Intel Xeon).", "Together these used 1.8 vCPU-hours."]}}